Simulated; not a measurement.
{"formula": "FeAlIrO6", "space_group": "P-31c", "property": "Mössbauer parameters", "of": {"nucleus": "193Ir"}, "method": {"name": "r²SCAN", "program": "dft", "known_error": "These runs use the DFT code's usual PAW data, as the ground state did."}, "notes": ["The hyperfine field rests on the calculated magnetic order, leaves out its orbital and dipolar parts, which can be as large, and isn't given as a value. It has hardly been tested at this nucleus, and may be several times off.", "Spin–orbit coupling is left out, which can move the gradients at and beside Ir. In our tests it moved some heavy elements' by next to nothing, and Bi's in Bi₂Se₃ by over half.", "The gradients are those of the magnetic state, whose order, uneven filling of the orbitals or slight distortion can give a site a gradient or an asymmetry that the structure's symmetry forbids.", "The gradient at Ir depends on how its open d shell is filled, which spin–orbit coupling, left out here, can change. In our tests on four salts of Fe with nearly degenerate d orbitals, the splittings were mostly 1.6 to 3 times too large.", "The remaining notes are on the crystal's structure and ground state.", "A non-collinear magnetic order, of which none was calculated, may be lower.", "The ground state's two gaps alone don't show whether spin–orbit coupling has inverted the bands.", "The magnetic orders were compared without spin–orbit coupling, which is strong on Ir, and can change which is lowest.", "r²SCAN+U can choose the wrong magnetic order, or give one to a crystal that really has none."], "caution": "The crystal's structure or ground state is in some doubt; see the notes after the results.", "structure": {"cell": {"a": 4.893, "c": 8.657}, "sites": [["Fe", "2b", 0, 0, 0], ["Al", "2c", "1/3", "2/3", 0.25], ["Ir", "2d", "2/3", "1/3", 0.25], ["O", "12i", 0.006, 0.3486, 0.131]], "relaxed_in": "r²SCAN+U (U = 2.5 eV on Fe)", "starting_structure": "a calculated one from the Alexandria database"}, "values": {"sites": {"Ir": {"isomer_shift_mm_per_s": 0.77, "quadrupole_splitting_mm_per_s": 1.16, "Vzz_1e21_V_per_m2": 7.51, "asymmetry": 0, "Vzz_axis": "along c", "contact_hyperfine_field_T": null}}}, "ground_state": {"method": "r²SCAN+U", "program": "dft", "energy_above_hull_meV_per_atom": 78, "magnetic_order": "ferrimagnetic", "kind_of_order_is_decided_in_this_method": false}, "notes_on_the_results": {"notes": ["The parameters are for atoms at rest. Velocities are for the γ ray of 73 keV. They are calculated without the U, on the structure and in the magnetic order that r²SCAN+U gave. The splitting has the sign of eQVzz, for the ground level's tabulated quadrupole moment Q of +751 mb (Stone, IAEA, INDC(NDS)-0833, 2021).", "At Ir the calculation gives a contact hyperfine field of +85.4 T, counted as positive along the crystal's net spin moment.", "By Löwdin's projections in the DFT code, Ir's d orbitals hold 6.59 electrons, and dxy + dx²−y² − (dxz + dyz)/2 − dz² is −0.03, with z along the axis of Vzz. These counts move charge from anions to cations, so they compare only between sites with like neighbours, and to about 0.03 electron. A positive imbalance makes Vzz more positive, but uneven p orbitals, which aren't counted, often outweigh it.", "The isomer shift is against Ir metal, from the density at the nucleus by a straight line that is fitted to the measured shifts of 7 sites. So few sites make the known error itself unsure, and five of them are complex ions, which we calculated in salts of our own choice.", "The remaining notes are on the crystal's structure and ground state.", "The magnetic order is undecided, since the lowest states are too close to rank with confidence.", "The gap depends on the order: in r²SCAN+U and on the same k-points, another state, with opposed spins and no net moment, has a gap of 0.40 eV.", "The electrons with a U may settle in several states, and this is the lowest that a search found in this cell.", "The crystal comes out as a metal with its U, which suits insulators: a U favours moments, and an order of charges or orbitals that would open a gap can be missed."]}, "run_times": {"this_property": ["r²SCAN single point with electric field gradients (18 atoms, 1,296 k-points, spin-polarised): 23 s on 16 vCPUs (AMD EPYC).", "r²SCAN single point with electric field gradients on a coarser k-mesh as a check (18 atoms, 600 k-points, spin-polarised): 95 s on 4 vCPUs (Intel Xeon).", "r²SCAN single point (18 atoms, 75 k-points, spin-polarised): 21 s on 4 vCPUs (AMD EPYC).", "r²SCAN single point, 3 runs (18 atoms, spin-polarised): from 20 s (320 k-points) to 31 s (600 k-points) on 16 vCPUs (AMD EPYC), summing to 78 s.", "Together these used 35 vCPU-minutes."]}}